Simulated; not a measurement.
{"material": "Gd on AlGaN₂(0001)", "family": "contacts to nitride semiconductors", "design": {"semiconductor": "AlGaN2", "face": "(0001)", "contact": "Gd"}, "name": "Gd on AlGaN₂(0001)", "semiconductor": "AlGaN2", "semiconductor_face": "(0001)", "contact": "Gd", "contact_structure": "hcp", "contact_space_group": "P6_3/mmc", "spin": "none, so any magnetic order is left out", "terminating_element": null, "segregated_element": null, "method": "Periodic cells of alternating semiconductor and contact, each with two interfaces and its own orientation of the contact, which takes the strain. The learned potential PET-MAD chose each cell's endings and arrangement. Our DFT code then relaxed all but the semiconductor's middle in r²SCAN (PAW, 480 eV). A barrier joins r²SCAN's Fermi level to the bulk's HSE06 band edges through the electrostatic potential in that middle, with spin–orbit coupling in the valence edge. It is the named face's, and the interface energy is the mean of that face's and the opposite one's. The interface energy is against the bulk semiconductor and the strained contact, whose strain energy is the learned potential's, at the chemical potentials given, which are in the middle of any range that is left free, and against the pure element for any added atoms. That with no reservoir has each cell at the potentials that favour it least, of those that the two crystals allow with the difference between the two mixed elements held as given. A relaxation has settled once its forces are under 0.12 eV/Å and the next step promises under 0.03 eV, or once they are under 0.35 eV/Å and two steps have gained under 0.03 eV.", "check_against_measurements": {"summary": "This method failed its comparison with measurements on such contacts. Against published electron barriers of 13 contacts on GaN and AlN, it was 1.16 eV off (root mean square), though studies of n-type and p-type layers differ by more than that among themselves. Within one study, the difference between two contacts was 1.00 eV off, which is worse than the 0.42 eV of predicting none. AlGaN₂, BN, most compounds and interface energies are unchecked. That comparison came before the search was made to favour stoichiometric faces, and a rerun of most of its cases was still worse than predicting none. The calculated gaps of GaN and AlN are 3.15 and 5.61 eV, against a measured 3.43 (Liu et al., MRS Proceedings) and 6.02 (Physical Review B 82, 075208, 2010). So these values are this method's, and aren't known to be a real contact's.", "properties": {}}, "known_limit": "Where our DFT code holds a lanthanide's 4f shell in the core, it uses pslibrary's PAW files with an added f projector. That projector was set by agreement with VASP, so a repeat in VASP isn't wholly independent.", "notes": ["across this face the ordered alloy is a stack of pure planes, and each face is tried with only three of its four endings, so which parent compound's layer the contact meets, and a surplus of up to a plane, needn't be a preference", "on this polar face the barrier is rough, as the potential's slope in the semiconductor's middle is followed in a straight line to the face", "the 4f electrons of Gd are held in the core, as for a trivalent atom", "every interface is clean and at 0 K; the search lets the outer 3 to 4 Å of each crystal mix, which for a reactive metal can take up most or all of the contact, as that may be only 11 Å thick", "the search is short and can miss the lowest arrangement, and the barriers have no image lowering or band bending", "the k-mesh is shifted to leave out the zone's centre, so states at a band's very edge aren't sampled; a negative barrier means that the Fermi level lies in the band, and its size is rough", "VASP supplied the band edges' small steps from the k-mesh to the true extrema, and the spin–orbit shift", "the learned potential was given Y in place of Gd", "the two mixed elements' chemical potentials differ as the energies of formation of AlN and GaN do, or as nearly as the contact allows", "in choosing the cells, any more or less N than a stoichiometric face has was priced at whichever end of the semiconductor's range of chemical potentials favours it least", "AlGaN₂ is an ordered crystal, which stands for the alloy with equal parts", "the search could add or remove outer atoms, so the element that meets the contact needn't be the one that usually ends this face"], "caution": "Some of these results are doubtful; see the notes after them.", "electron_barrier_eV": 0.64, "hole_barrier_eV": 3.55, "hse06_band_gap_eV": 4.18, "interface_energy_J_per_m2": -1.87, "interface_energy_with_no_reservoir_J_per_m2": -1.42, "values_are": "means over the cells", "cells_without_a_result": 0, "barrier_standard_error_eV": 0.27, "barrier_standard_error_is": "from the 0.27 eV by which such a contact's cells usually scatter", "chemical_potentials_against_the_elements_eV": {"Al": -2.6, "Ga": -0.65, "N": -0.65, "Gd": 0.0}, "cells": [{"contact_face": "(0001)", "contact_strains_percent": [-1.0, -1.0], "area_angstrom2": 34.3, "formula": "Al16Ga20Gd16N39", "electron_barrier_eV": 0.64, "hole_barrier_eV": 3.55, "interface_energy_J_per_m2": -1.87, "rough_electron_barrier_at_the_opposite_face_eV": 1.62, "k_mesh": [6, 6, 1], "largest_force_eV_per_angstrom": 0.043, "relaxation_settled": true, "thickest_mixed_layer_angstrom": 4.6, "contact_atoms": 16, "contact_atoms_over_3.6_angstrom_from_the_semiconductors": 0, "structure_from_the_learned_potential": {"lattice_angstrom": [[6.291, 0.0, 0.0], [-3.145, 5.448, 0.0], [-0.887, 1.231, 38.223]], "species": ["Gd", "Gd", "Gd", "N", "N", "Gd", "Gd", "Gd", "N", "N", "Gd", "Ga", "Ga", "Ga", "N", "N", "N", "N", "Al", "Al", "Al", "Al", "N", "N", "N", "N", "Ga", "Ga", "Ga", "Ga", "N", "N", "N", "N", "Al", "Al", "Al", "Al", "N", "N", "N", "N", "Ga", "Ga", "Ga", "Ga", "N", "N", "N", "N", "Al", "Al", "Al", "Al", "N", "N", "N", "N", "Ga", "Ga", "Ga", "Ga", "Al", "N", "N", "N", "N", "Al", "Al", "Al", "Ga", "N", "N", "N", "Ga", "Ga", "Ga", "N", "Gd", "N", "N", "Gd", "Gd", "N", "Gd", "Gd", "Gd", "Ga", "Gd", "Gd", "Gd"], "cartesian_positions_angstrom": [[-2.018, 5.496, -15.565], [1.095, 3.494, -15.482], [4.522, 1.757, -15.28], [0.463, 1.726, -14.195], [4.094, 1.788, -13.149], [2.035, 1.704, -12.592], [2.146, 5.502, -12.392], [-0.995, 3.496, -12.373], [0.131, 5.202, -10.97], [3.293, 3.868, -10.953], [3.605, 1.811, -9.918], [0.294, 1.808, -9.972], [1.418, 4.016, -9.943], [-1.71, 5.05, -9.94], [1.562, 4.523, -7.996], [-1.574, 4.556, -7.99], [-0.018, 1.819, -7.916], [3.179, 1.821, -7.782], [3.123, 5.448, -7.36], [1.576, 2.708, -7.304], [3.149, -0.012, -7.307], [-1.544, 2.758, -7.266], [-0.008, -0.006, -5.466], [-1.56, 2.743, -5.408], [3.146, -0.015, -5.435], [1.565, 2.727, -5.427], [1.573, 4.536, -4.748], [3.147, 1.816, -4.766], [-1.578, 4.553, -4.743], [0.003, 1.811, -4.75], [1.573, 4.54, -2.798], [3.145, 1.816, -2.798], [-1.573, 4.54, -2.798], [0.0, 1.816, -2.798], [0.0, 0.0, -2.226], [-1.573, 2.724, -2.226], [3.145, 0.0, -2.226], [1.573, 2.724, -2.226], [0.0, 0.0, -0.334], [-1.573, 2.724, -0.334], [3.145, 0.0, -0.334], [1.573, 2.724, -0.334], [1.573, 4.54, 0.334], [3.145, 1.816, 0.334], [-1.573, 4.54, 0.334], [0.0, 1.816, 0.334], [1.573, 4.54, 2.3], [3.145, 1.816, 2.3], [-1.573, 4.54, 2.3], [0.0, 1.816, 2.3], [0.0, 0.0, 2.872], [-1.573, 2.724, 2.872], [3.145, 0.0, 2.872], [1.573, 2.724, 2.872], [-0.01, 0.006, 4.772], [-1.56, 2.717, 4.773], [3.142, 0.002, 4.79], [1.57, 2.728, 4.774], [1.578, 4.537, 5.426], [3.146, 1.835, 5.406], [-1.593, 4.533, 5.399], [0.012, 1.814, 5.442], [3.132, 0.021, 7.832], [0.028, 1.807, 7.431], [1.57, 4.537, 7.421], [-1.612, 4.523, 7.377], [3.155, 1.852, 7.391], [-1.544, 2.708, 7.953], [6.266, -0.002, 8.015], [1.584, 2.735, 8.03], [-1.132, 4.749, 9.902], [-1.481, 2.733, 9.899], [1.677, 2.65, 9.972], [0.107, -0.039, 9.965], [3.266, 1.509, 10.266], [0.074, 1.781, 10.678], [2.01, 4.266, 10.969], [3.365, -0.035, 11.573], [-1.308, 4.003, 12.712], [-0.195, 1.999, 12.59], [2.66, 3.94, 12.834], [4.742, 0.379, 13.417], [1.373, 2.563, 14.108], [-0.131, 4.227, 14.647], [4.588, 3.124, 16.006], [3.493, -0.06, 16.536], [0.3, 0.572, 17.295], [1.988, 3.005, 17.479], [2.524, 1.156, 19.872], [-0.693, 3.069, 19.399], [2.36, 4.639, 20.036]]}, "structure_relaxed_in_r2scan": {"lattice_angstrom": [[6.291, 0.0, 0.0], [-3.145, 5.448, 0.0], [-0.64, 1.222, 38.287]], "species": ["Gd", "Gd", "Gd", "N", "N", "Gd", "Gd", "Gd", "N", "N", "Gd", "Ga", "Ga", "Ga", "N", "N", "N", "N", "Al", "Al", "Al", "Al", "N", "N", "N", "N", "Ga", "Ga", "Ga", "Ga", "N", "N", "N", "N", "Al", "Al", "Al", "Al", "N", "N", "N", "N", "Ga", "Ga", "Ga", "Ga", "N", "N", "N", "N", "Al", "Al", "Al", "Al", "N", "N", "N", "N", "Ga", "Ga", "Ga", "Ga", "Al", "N", "N", "N", "N", "Al", "Al", "Al", "Ga", "N", "N", "N", "Ga", "Ga", "Ga", "N", "Gd", "N", "N", "Gd", "Gd", "N", "Gd", "Gd", "Gd", "Ga", "Gd", "Gd", "Gd"], "cartesian_positions_angstrom": [[-2.286, 5.544, -15.672], [0.838, 3.54, -15.539], [4.171, 1.782, -15.305], [0.218, 1.758, -14.206], [3.866, 1.798, -13.118], [1.792, 1.75, -12.565], [2.044, 5.491, -12.541], [-1.098, 3.527, -12.508], [0.157, 5.132, -10.902], [3.315, 3.936, -10.915], [3.612, 1.805, -9.978], [0.314, 1.811, -9.921], [1.472, 4.014, -9.932], [-1.674, 5.054, -9.927], [1.569, 4.531, -7.958], [-1.57, 4.553, -7.951], [-0.016, 1.822, -7.876], [3.172, 1.818, -7.782], [3.131, 5.446, -7.36], [1.578, 2.714, -7.319], [3.151, -0.01, -7.313], [-1.553, 2.756, -7.276], [-0.003, -0.004, -5.445], [-1.56, 2.739, -5.396], [3.15, -0.014, -5.417], [1.57, 2.726, -5.416], [1.577, 4.536, -4.76], [3.149, 1.815, -4.777], [-1.575, 4.55, -4.755], [0.006, 1.811, -4.764], [1.573, 4.54, -2.798], [3.145, 1.816, -2.798], [-1.573, 4.54, -2.798], [0.0, 1.816, -2.798], [0.0, 0.0, -2.226], [-1.573, 2.724, -2.226], [3.145, 0.0, -2.226], [1.573, 2.724, -2.226], [0.0, 0.0, -0.334], [-1.573, 2.724, -0.334], [3.145, 0.0, -0.334], [1.573, 2.724, -0.334], [1.573, 4.54, 0.334], [3.145, 1.816, 0.334], [-1.573, 4.54, 0.334], [0.0, 1.816, 0.334], [1.573, 4.54, 2.3], [3.145, 1.816, 2.3], [-1.573, 4.54, 2.3], [0.0, 1.816, 2.3], [0.0, 0.0, 2.872], [-1.573, 2.724, 2.872], [3.145, 0.0, 2.872], [1.573, 2.724, 2.872], [-0.015, 0.013, 4.762], [-1.566, 2.709, 4.761], [3.141, -0.001, 4.783], [1.574, 2.727, 4.775], [1.578, 4.538, 5.437], [3.148, 1.826, 5.428], [-1.601, 4.527, 5.389], [0.008, 1.82, 5.451], [3.106, -0.012, 7.845], [0.022, 1.829, 7.432], [1.573, 4.545, 7.42], [-1.633, 4.514, 7.324], [3.156, 1.829, 7.408], [-1.556, 2.724, 7.989], [6.278, 0.014, 8.018], [1.594, 2.738, 8.046], [-1.086, 4.839, 9.974], [-1.468, 2.794, 9.93], [1.691, 2.715, 9.966], [0.135, 0.029, 9.937], [3.288, 1.788, 10.584], [0.094, 1.836, 10.703], [1.996, 4.383, 10.934], [3.335, 0.066, 11.545], [-1.279, 4.025, 12.834], [-0.138, 2.02, 12.589], [2.673, 3.925, 12.69], [4.813, 0.391, 13.484], [1.493, 2.585, 14.16], [0.039, 4.277, 14.677], [4.709, 3.19, 16.136], [3.608, 0.018, 16.635], [0.424, 0.655, 17.405], [2.059, 3.039, 17.469], [2.726, 1.196, 19.895], [-0.656, 3.144, 19.489], [2.444, 4.567, 20.029]]}}], "notes_on_the_results": {"notes": ["in cell 1 one or more of the contact's atoms have at least four N neighbours, as in their nitride, which the mixed layer's thickness can miss; the barrier is that of this reacted interface", "in cell 1 the two interfaces together hold much more N than the semiconductor's formula gives, as the search could add and remove atoms; a real contact with less N to draw on could have another barrier", "in cell 1 none of the contact's atoms is clear of the semiconductor's, so the Fermi level is the reacted layer's, which needn't be a metal", "in its cell the two crystals have mixed, so the interface isn't abrupt: the barrier there is that of the mixed layer found, and not of the contact's own crystal and face, and the interface energy includes the heat of that reaction, as far as this thin cell and short search let it go", "the search could add or remove atoms at the chemical potentials given, as if from a reservoir, and the interface energy includes what that gained; had the two crystals been their only source, with pure elements left over or the alloy's proportions shifted, the same cells would give −1.42 J/m², or less if those elements reacted in turn"]}, "run_times": ["structure search with the learned potential PET-MAD (91 atoms): 638 s on 16 vCPUs (AMD EPYC).", "r²SCAN relaxation in our DFT code (91 atoms): 830 s on 16 vCPUs (AMD EPYC).", "r²SCAN single point in our DFT code (91 atoms): 342 s on 16 vCPUs (AMD EPYC)."]}